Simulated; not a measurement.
{"formula": "La2MgAg4Zn3", "space_group": "P-4m2", "property": "relaxed structure and formation energy", "method": {"name": "r²SCAN", "program": "dft", "known_error": "On alloys and other crystals with few anions or none in our tests, it missed measured formation enthalpies by 0.05 eV per atom and volumes by 1.5% on average. Its competing phases and elements may have used any of our builds. Put on one zero, their energies agreed within 0.13 meV per atom in nine of ten, but about one magnetic run in fifty ended in another state."}, "notes": ["A learned potential took the relaxation's first steps, and DFT finished it. No distortion of lower symmetry was looked for, except any that an order of spins or orbitals brings, so the crystal may be unstable against one.", "The hull is built from a list of measured and predicted phases of these elements, in the same method. Most of those were relaxed by a learned potential and then loosely by DFT, which in a few left the potential's cell as it was.", "In our tests the cohesive energies of 22 transition metals missed by 0.4 eV per atom on average, and a compound carries its elements' errors in proportion.", "The states at the Fermi level are averaged over about 0.1 eV.", "A label such as Ag1 counts that element's sites, in the structure's order.", "The formation energy is relative to double hcp La, hcp Mg, fcc Ag and hcp Zn.", "Our list of phases has no other structure of this formula, so none was compared."], "values": {"formation_energy_eV_per_atom": -0.251, "energy_above_hull_meV_per_atom": 60, "cohesive_energy_eV_per_atom": 2.8, "band_gap_eV": 0.0, "states_at_fermi_level_per_eV_per_atom": 0.69, "unenhanced_sommerfeld_coefficient_mJ_per_K2_per_mol_of_atoms": 1.62, "density_g_per_cm3": 7.15, "volume_Å3_per_atom": 21.58, "magnetic_order": "none", "dimensions_of_bonding": 3, "is_polar": false, "nearest_neighbours_Å": {"Ag–Zn": 2.62, "Mg–Ag": 2.73, "La–Zn": 3.29}, "neighbours": {"La": "6 Zn (4 at 3.29 and 2 at 3.74 Å), 8 Ag (4 at 3.33 and 4 at 3.53 Å) and 2 Mg at 3.74 Å", "Mg": "4 Ag at 2.73 Å, 4 Zn at 3.04 Å and 4 La at 3.74 Å", "Ag1 and Ag2": "4 Zn at 2.64 Å, 4 Ag at 3.04 Å and 4 La at 3.53 Å [distorted cuboctahedron]", "Ag3": "3 Zn (1 at 2.62 and 2 at 2.73 Å), 2 Mg at 2.73 Å and 4 La at 3.33 Å", "Zn1": "4 Ag at 2.73 Å, 4 Mg at 3.04 Å and 4 La at 3.74 Å", "Zn2": "5 Ag (1 at 2.62 and 4 at 2.64 Å) and 4 La at 3.29 Å"}, "lowest_mixture_of_other_formulas": [{"formula": "LaZn4", "space_group": "Cmcm", "share_of_atoms": 0.375, "formation_energy_eV_per_atom": -0.372, "structure_is_from": "the Materials Project"}, {"formula": "LaMg2Ag4", "space_group": "I4/mmm", "share_of_atoms": 0.35, "formation_energy_eV_per_atom": -0.273, "structure_is_from": "OQMD"}, {"formula": "La14Ag51", "space_group": "P-6", "share_of_atoms": 0.141, "formation_energy_eV_per_atom": -0.253, "structure_is_from": "the Materials Project"}, {"formula": "LaAg2", "space_group": "Imma", "share_of_atoms": 0.134, "formation_energy_eV_per_atom": -0.3, "structure_is_from": "the Materials Project"}], "energy_above_that_mixture_meV_per_atom": 60}, "structure": {"cell": {"a": 4.292, "c": 11.715}, "sites": [["La", "2g", 0, 0.5, 0.261], ["Mg", "1a", 0, 0, 0], ["Ag", "1c", 0.5, 0.5, 0.5], ["Ag", "1d", 0, 0, 0.5], ["Ag", "2g", 0, 0.5, 0.8556], ["Zn", "1b", 0.5, 0.5, 0], ["Zn", "2g", 0, 0.5, 0.6317]], "relaxed_in": "r²SCAN", "before_relaxation": {"source": "a calculated one from the Alexandria database", "space_group": "P-4m2", "cell": {"a": 4.272, "c": 12.066}, "sites": [["La", "2g", 0, 0.5, 0.2612], ["Mg", "1a", 0, 0, 0], ["Ag", "1c", 0.5, 0.5, 0.5], ["Ag", "1d", 0, 0, 0.5], ["Ag", "2g", 0, 0.5, 0.8544], ["Zn", "1b", 0.5, 0.5, 0], ["Zn", "2g", 0, 0.5, 0.6349]]}}, "notes_on_the_results": {"notes": ["No lower state came from starting with parallel or opposed spins."]}, "run_times": {"relaxation_and_ground_state": ["The learned potential PET-MAD, first guess at the structure, which DFT may not use (10 atoms): 8 s on 4 vCPUs (Intel Xeon).", "r²SCAN single point, 9 runs: from 11 s (10 atoms, 144 k-points, light settings) to 70 s (20 atoms, 72 k-points, spin-polarised, light settings) on 4 vCPUs (AMD EPYC), summing to 4.9 min.", "r²SCAN single point, 2 runs (20 atoms, 72 k-points, spin-polarised, light settings): 19 to 24 s each on 16 vCPUs (AMD EPYC).", "r²SCAN relaxation, 2 runs (10 atoms, 5 steps): 11 s (196 k-points) and 18 s (384 k-points) on 16 vCPUs (AMD EPYC).", "r²SCAN single point with band energies (10 atoms, 196 k-points, bands at 121 k-points): 13 s on 16 vCPUs (AMD EPYC).", "Together these used 43 vCPU-minutes."]}}